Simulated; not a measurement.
{"title": "The resistivity that dilute Ir adds to W", "method": "Plane-wave PAW DFT in our DFT code, at 570 eV with a Fermi–Dirac smearing of 0.1 eV. In a small cell of 64 sites, r²SCAN relaxed each defect from one or more shaken starts with no symmetry, and the lowest end was searched for lower electronic and magnetic states in each functional but LAK, which is run without spin, and only where r²SCAN finds no moment. A moment that gains under 0.01 eV is dropped. That form, and up to two within 0.2 eV of it, were then relaxed with their symmetry held in a large cell of 216 sites at the crystal's own lattice, which chose between them. The resistivity is that of a lone defect in the infinite metal, to all orders in the large cell's self-consistent potential (on 4×4×4 k-points), and is averaged over its equivalent sites and orientations. One at.% is one defect for each 100 of the crystal's atoms. PBEsol, RPBE and LAK take the same structure, scaled to their own volume of the crystal. It's the cold, dilute limit, with no phonons, clusters or Kondo effect, and with no spin–orbit coupling unless that is named.", "our tests": "In our r²SCAN tests on about ten symmetric defects in six good metals, a denser mesh or a smearing of 0.04 eV changed the resistivity by at most 2%, and a cell of half the size by at most 4% (or 5% for one very weak scatterer). On 28 impurities' places, about twice as many fresh starts of the same kinds found nothing lower by more than about 0.01 eV, but other kinds of start often did. The functionals' spread is no bound on the error. Where H, B, C, N, O, F, P, S, Cl or Ar stands for a host atom, it was also searched from farther off that site. That found a lower form or pair at about one site in five, as their records say. Other guests had that search only in a few roomy hosts. About 600 of the searched sites also had a wider search in VASP, which led to a still lower form or pair at about 4% of them, so some of the rest probably have one too.", "lab check": "This method passed its lab check on elemental metals. The main method differed from the measured residual resistivities of 67 solutes and vacancies, in 12 elemental metals, by 30% on average, where our limit for passing is 35%. The 6 vacancies were off by a factor of 1.6 on average (5 too high), and the 12 solutes in cobalt by a factor of 1.6 on average (11 too low). The worst was a magnetic solute, too low by a factor of 4.9 in r²SCAN, but within a quarter in three other functionals. The main method differed from 6 less certain values, among them Ru's only two, by a factor of 2.3 on average. We found no measurement for Rh, Ir or a compound.", "host": {"formula": "W", "structure": "bcc", "space group": "Im-3m (229)", "a, b and c in r²SCAN, Å": [3.169, 3.169, 3.169]}, "defects": [{"defect": "Ir on the W site", "the added resistivity in the dilute limit, in µΩ·cm per at.%, as a mean over directions": {"r²SCAN": 8.27, "PBEsol": 7.75, "RPBE": 8.69, "LAK": 10.2}, "the methods' range, as % of their mean": 28, "that resistivity from the small cell, in r²SCAN": {"relaxed": 8.23, "with the host's atoms left on their sites": 6.89, "relaxed, with spin–orbit coupling": 9.16}, "the relaxed defect, in r²SCAN": {"nearest atoms' distances from it, Å (and those of their sites in the perfect crystal)": ["8 W at 2.77 (2.74)", "6 W at 3.13 (3.17)"], "largest move of a host atom, Å": 0.04, "swelling of the crystal at a fixed number of sites, Å³, from the stress": -1.3, "Bader charge, e": -1.32}, "search": {"starts": 1}}], "series": ["The resistivity of Ir in place of an atom in conductors for wiring", "The resistivity of foreign atoms on the W site of W"], "structures, in r²SCAN": {"crystal": {"primitive vectors, Å": [[-1.5845, 1.5845, 1.5845], [1.5845, -1.5845, 1.5845], [1.5845, 1.5845, -1.5845]], "atoms, Å": ["W 0 0 0"], "supercell, in primitive vectors": [[6, 0, 0], [0, 6, 0], [0, 0, 6]]}, "Ir on the W site": {"place in the crystal, Å": [0.0, 0.0, 0.0], "nearest atoms, from there": ["Ir 0 0 0", "W 1.601 1.601 -1.601", "W -1.601 -1.601 1.601", "W 1.601 -1.601 1.601", "W -1.601 1.601 -1.601", "W -1.601 1.601 1.601", "W 1.601 1.601 1.601", "W 1.601 -1.601 -1.601", "W -1.601 -1.601 -1.601", "W 3.13 0 0", "W -3.13 0 0", "W 0 3.13 0", "W 0 0 3.13", "W 0 -3.13 0", "W 0 0 -3.13", "W 0 -3.166 3.166", "W 0 3.166 -3.166", "W -3.166 0 3.166", "W 3.166 3.166 0", "W 3.166 0 3.166", "W -3.166 3.166 0", "W 0 3.166 3.166", "W 0 -3.166 -3.166", "W 3.166 0 -3.166", "W 3.166 -3.166 0", "W -3.166 0 -3.166", "W -3.166 -3.166 0"]}}, "run_times": ["r²SCAN relaxation of the perfect crystal in our DFT code (1 atoms): 5 s on 8 vCPUs (AMD EPYC).", "r²SCAN relaxations from several starts, without symmetry, in our DFT code (64 atoms): 1,110 s on 16 vCPUs (Intel Xeon 6975P-C).", "r²SCAN search for lower electronic states in our DFT code (64 atoms): 1,488 s on 16 vCPUs (Intel Xeon).", "PBEsol stresses of the perfect crystal, for its volume, in our DFT code (1 atoms): 7 s on 8 vCPUs (AMD EPYC).", "PBEsol search for lower electronic states in our DFT code (64 atoms): 340 s on 16 vCPUs (Intel Xeon).", "RPBE stresses of the perfect crystal, for its volume, in our DFT code (1 atoms): 7 s on 8 vCPUs (AMD EPYC).", "RPBE search for lower electronic states in our DFT code (64 atoms): 278 s on 16 vCPUs (Intel Xeon 6975P-C).", "r²SCAN relaxation in our DFT code (216 atoms): 353 s on 16 vCPUs (Intel Xeon Platinum 8488C).", "r²SCAN residual resistivity in our DFT code, 3 runs (64 to 216 atoms): 56 to 726 s each on 16 vCPUs (Intel Xeon, Intel Xeon 6975P-C).", "PBEsol residual resistivity in our DFT code (216 atoms): 947 s on 16 vCPUs (Intel Xeon).", "RPBE residual resistivity in our DFT code (216 atoms): 956 s on 16 vCPUs (Intel Xeon).", "LAK stresses of the perfect crystal, for its volume, in our DFT code (1 atoms): 7 s on 8 vCPUs (AMD EPYC).", "LAK residual resistivity in our DFT code, in which at least one calculation stopped for want of memory: 366 s on 16 vCPUs (Intel Xeon).", "LAK residual resistivity in our DFT code (216 atoms): 296 s on 32 vCPUs (Intel Xeon).", "r²SCAN+SOC residual resistivity in our DFT code (64 atoms): 849 s on 16 vCPUs (Intel Xeon).", "r²SCAN single point on the perfect supercell in our DFT code, 2 runs (64 to 216 atoms): 17 to 57 s each on 16 vCPUs (AMD EPYC).", "PBEsol single point on the perfect supercell in our DFT code (216 atoms): 54 s on 16 vCPUs (AMD EPYC).", "RPBE single point on the perfect supercell in our DFT code (216 atoms): 72 s on 16 vCPUs (AMD EPYC).", "r²SCAN stresses of the perfect crystal, for its volume, in our DFT code (1 atoms): 6 s on 8 vCPUs (AMD EPYC)."]}